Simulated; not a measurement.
{"title": "A matched pair for the selective deposition of Ru: RuCp₂, with no inhibitor, on TiN(100) and on Si₃N₄", "precursor": "RuCp₂ [bis(cyclopentadienyl)ruthenium]", "co-reactant": "H₂ [hydrogen]", "series": ["Selective deposition: each precursor, with no inhibitor, on two surfaces. The first is bare TiN(100), and the second is amorphous Si₃N₄ with 4.3 NH₂ and 4.3 NH per nm²"], "method": "Plane-wave PAW DFT, on periodic slabs. Learned potentials quenched any glass and proposed the poses and paths, and r²SCAN+rVV10 refined the lowest, so it gives the structures, bond lengths and charges. The other functionals' energies are single points on those structures, with hybrids only where the slab has a gap. A lower pose or path may exist, and only a few sorts of first reaction were searched.", "known_errors": "Such calculations failed our test of whether they predict a measured selectivity. A kinetic rule, which we fixed beforehand, turned their energies into a call of growth on one surface, on the other, or with no selectivity. It was right for 22 of 50 published cases (44%), where always saying “no selectivity” is right for 25. Of the 25 selective cases it got 6 and had 3 backwards, and it called 9 of the other 25 selective. Where all the functionals agreed it was right for 19 of 38. On 24 further cases it got 11, as does that same guess. This tests the slabs, the energies and that rule together, and says nothing of any one energy's accuracy. The simpler comparisons of rates that are given here weren't tested themselves, and neither they nor the methods' agreement should be read as a forecast of whether or where a film grows. Each surface is one small, ideal patch, which is taken to stay as it is. A rate is that of the most reactive site that was found, however scarce, so a face with few such sites can seem as reactive as one with many. Steps, grain boundaries, dirt, later reactions, the precursor's decomposition in the gas and the growth of nuclei are left out, so a ratio of first steps' rates isn't a film's selectivity. This method's transition states missed our check against measurements: r²SCAN+rVV10 put 18 of 19, mostly of small molecules on silicon and metals, lower against the gas than experiments do, and was off by 0.38 eV on average (76% of their mean size, or 3.7 decades in a rate at 250 °C), and rev-vdW-DF2 by 0.30 eV (59%). A second check judged r²SCAN+rVV10's mean errors by pass marks that we fixed beforehand. Its measurements are mostly of small molecules, and its desorptions mostly of weakly bound ones, near 200 K. The 55 free-energy barriers to desorption from metals were 22% off, mostly too high, which passes, but is no better than guessing one value for all (rev-vdW-DF2 was 30% off, mostly too low, and misses). Without Au and Ag r²SCAN+rVV10's error is 32%, which would miss. The 31 on bare oxides and graphite were 18% off, which passes (rev-vdW-DF2 was 29% off, and misses). The 20 prefactors of desorption were 1.5 decades off, mostly too high, which only just passes, but is no better than guessing one value for all. The 16 free-energy barriers to a first reaction on metals were 26% off, mostly too low, which misses (rev-vdW-DF2 was 26% off, mostly too low, and misses). The 14 free-energy barriers to a layer's decomposition on metals were 51% off, mostly too high, which misses, and is no better than guessing one value for all (rev-vdW-DF2 was 50% off, and misses). The worst was four times too high, in a perfect layer that left its fragments no free site, and 3 more layers gave no value. The 10 chances that a precursor reacts at a collision were 4.2 decades off, too high in 8, which misses, and is no better than guessing one value for all (rev-vdW-DF2 was 4.0 decades off, too high in 8, and misses). About half of those references are our estimates from the dose that saturates a face, whereas the calculation is for its best site. The 12 chances that H₂ or CH₄ reacts at a collision with a metal were 1.6 decades off, too high in 12, which passes (rev-vdW-DF2 was 1.0 decades off, too high in 10, and passes). The 43 full layers' densities were 27% off, which misses. On metals the outcome was right for 42 of 43 molecules that react on heating, and 18 of 27 that leave whole, which misses. Another 5 of its slowest cases hadn't ended. No rate was checked for a precursor of Mo, Ru or Hf, on a native oxide, or for any precursor on a layer. The Si₃N₄ slab isn't in its lowest form. The values here count from the slab as it was prepared, unless they say otherwise.", "definitions": "Energies are electronic ones, in eV, with no zero-point term. A binding energy, a top and a reaction energy count from the surface and the molecule apart, and are negative where they lie lower. A reaction's top is its highest saddle, or what stands in for one, and its products may lie higher still. Its barrier is that top above the whole molecule's bound state, as it's given. No barrier was searched between that state and the gas or a path's start, so the desorption barrier is taken as the binding's size. A reaction's values are those of the site where its path was followed, and its product may lie lower at another. A table of the fastest reaction's rates takes each method's own fastest at each temperature. A star marks what is bound to the surface, and ·H a molecule or ligand that has taken up a hydrogen.", "rates": {"about": "Rates are by transition-state theory, from each named method's energies on r²SCAN+rVV10's structures, with a value for each temperature. The spread is the range of the methods' logarithms. rev-vdW-DF2 and optB88-vdW are close kin, so their agreement shows little. Gases are ideal, with their translation, rigid rotation, symmetry number and spin. Calculated vibrations are r²SCAN+rVV10's harmonic ones, of the whole molecule and of the surface's light atoms that it engages. A small imaginary one counts as real, and any under 50 cm⁻¹ is raised to that. Estimated vibrations come from a rule of ours, which turns a gas's rigid motions into soft vibrations and is fitted to calculated ones, so their prefactors are only typical ones. On 919 calculated states, most of them outside that fit, it misses the free energy's thermal part by 12% on average (about 13-fold in a rate at 280 °C), and by far more with bulky ligands, so it's shifted to match a like calculated state where there is one. Where H₂ meets a precursor's fragment, the estimate for a top or an added product is instead the median of the like calculated ones, which misses those by 7% on average. Every site is taken to cover 0.2 nm², to match the calculated one, to ignore its neighbours and to trap each molecule that strikes it while it's empty. Desorption follows from that by detailed balance. “At once” marks a constant over kT/h, about 10¹³ s⁻¹, where this theory fails and no spread is given. A reaction's rate is how fast an unreacted site is converted for good, if that were its only reaction. A product can fall back until its by-product leaves, or until a further step uses it up, which is assumed to take a second. Only the time that a site spends unreacted is counted, so a rate can exceed that step's. An H atom that splits off an arriving molecule on a metal is assumed not to return. The rate includes the wait for a molecule, so it can't exceed the collisions, and methods that all reach that limit may still differ on the barrier. Tunnelling, other conformers and a weakly bound molecule's free gliding are left out, so the spread isn't the whole error. These are single steps on an ideal face, and not rates of growth.", "celsius": [150, 250, 350], "pressures_Pa": {"precursor": 10, "co-reactant": 100}}, "surfaces": {"TiN(100)": {"is": "bare TiN(100)", "work_function_eV": {"r²SCAN+rVV10": 2.79}}, "Si₃N₄": {"is": "amorphous Si₃N₄ with 4.3 NH₂ and 4.3 NH per nm²", "note": "This is one patch of 1.2 nm² of one glass, whose sites differ from each other and from other patches'. Its top has tetrahedra that share an edge, which may be unusually reactive.", "slab's_band_edges_from_the_vacuum_eV": {"r²SCAN+rVV10": {"highest_filled": -4.53, "lowest_empty": -0.76}, "HSE06-D3(BJ)": {"highest_filled": -5.15, "lowest_empty": -0.75}}}}, "precursor_on_the_clean_surfaces": {"Si₃N₄": {"cell": "1.16 nm², 105 atoms before the gas, 1×1 k-points and 510 eV", "whole_molecule": {"held_by": "no bond or hydrogen bond, going by distances", "shortest_distances_Å": {"its Ru to the face's H": 2.95}, "bader_charge_of_the_bound_molecule_e": 0.0, "binding_energy_eV": {"r²SCAN+rVV10": -0.82, "rev-vdW-DF2": -0.7, "optB88-vdW": -0.9, "HSE06-D3(BJ)": -0.89, "ωB97M-V": -0.9, "spread": "0.20 eV (24%)"}, "vibrations": "calculated", "desorption": {"log10_prefactor_per_second_at_250_C": 16.5, "log10_rate_constant_per_second": {"r²SCAN+rVV10": [8.2, 9.8, 10.9], "rev-vdW-DF2": [9.6, 10.9, 11.8], "optB88-vdW": [7.2, 9.0, 10.2], "HSE06-D3(BJ)": [7.3, 9.1, 10.2], "ωB97M-V": [7.2, 9.0, 10.2], "spread": [2.4, 1.9, 1.6]}}}, "fastest_reaction_by_r²SCAN+rVV10_at_250_C": {"equation": "N–H* + RuCp₂ → N–Ru(C₅H₅)* + CpH", "sort": "exchange of its C₅H₅ with the face's N–H", "lengths_at_its_top_Å": {"N–H, parting": 1.48, "H–C, forming": 1.27, "Ru–N, forming": 2.16}, "barrier_eV": {"r²SCAN+rVV10": 2.57, "rev-vdW-DF2": 2.42, "optB88-vdW": 2.37, "HSE06-D3(BJ)": 2.75, "ωB97M-V": 3.02, "spread": "0.65 eV (25%)"}, "top_eV": {"r²SCAN+rVV10": 1.76, "rev-vdW-DF2": 1.72, "optB88-vdW": 1.47, "HSE06-D3(BJ)": 1.86, "ωB97M-V": 2.13, "spread": "0.66 eV (37%)"}, "reaction_energy_with_the_by_product_in_the_gas_eV": {"r²SCAN+rVV10": 1.96, "rev-vdW-DF2": 1.85, "optB88-vdW": 1.65, "HSE06-D3(BJ)": 1.93, "ωB97M-V": 2.05, "spread": "0.40 eV (20%)"}, "desorption_barrier_of_the_by_product_eV": {"r²SCAN+rVV10": 0.98, "rev-vdW-DF2": 0.87, "optB88-vdW": 0.92, "HSE06-D3(BJ)": 0.82, "ωB97M-V": 0.84, "spread": "0.16 eV (16%)"}, "vibrations": "calculated", "log10_prefactor_per_second_at_250_C": 12.0}, "log10_rate_of_the_fastest_reaction_per_site_per_second": {"r²SCAN+rVV10": [-21.0, -17.1, -14.4], "rev-vdW-DF2": [-20.6, -16.8, -14.1], "optB88-vdW": [-17.6, -14.3, -12.1], "HSE06-D3(BJ)": [-22.2, -18.1, -15.2], "ωB97M-V": [-25.4, -20.6, -17.4], "spread": [7.8, 6.3, 5.3]}}}, "co_reactant_on_the_clean_surface": {"TiN(100)": {"cell": "1.16 nm², 104 atoms before the gas, 3×3 k-points and 510 eV", "whole_molecule": {"held_by": "no bond or hydrogen bond, going by distances", "shortest_distances_Å": {"its H to the face's Ti": 2.24}, "bader_charge_of_the_bound_molecule_e": -0.02, "binding_energy_eV": {"r²SCAN+rVV10": -0.18, "rev-vdW-DF2": -0.12, "optB88-vdW": -0.13, "spread": "0.06 eV (33%)"}, "vibrations": "calculated", "desorption": {"log10_rate_constant_per_second": {"r²SCAN+rVV10": ["at once", "at once", "at once"], "rev-vdW-DF2": ["at once", "at once", "at once"], "optB88-vdW": ["at once", "at once", "at once"]}}}, "fastest_reaction_by_r²SCAN+rVV10_at_250_C": {"equation": "H₂ → H* + H*, on the face's metal atoms", "doubts": ["Some of these results are doubtful; see the notes after them."], "sort": "scission of its H–H bond on the face's metal atoms", "lengths_at_its_top_Å": {"H–H, parting": 1.4}, "bader_charge_of_the_gas's_atoms_at_its_end_e": -1.01, "barrier_eV": {"r²SCAN+rVV10": 1.18, "rev-vdW-DF2": 1.27, "optB88-vdW": 1.26, "spread": "0.09 eV (8%)"}, "top_eV": {"r²SCAN+rVV10": 1.01, "rev-vdW-DF2": 1.16, "optB88-vdW": 1.13, "spread": "0.15 eV (15%)"}, "reaction_energy_eV": {"r²SCAN+rVV10": 0.34, "rev-vdW-DF2": 0.64, "optB88-vdW": 0.52, "spread": "0.30 eV (88%)"}, "vibrations": "calculated", "log10_prefactor_per_second_at_250_C": 12.2, "notes_on_the_results": {"doubts": ["By r²SCAN+rVV10 at 250 °C its H could return within a second, so its rate holds only if that H is carried off."]}}, "log10_rate_of_the_fastest_reaction_per_site_per_second": {"r²SCAN+rVV10": [-7.3, -5.1, -3.6], "rev-vdW-DF2": [-9.1, -6.6, -4.8], "optB88-vdW": [-8.8, -6.3, -4.6], "spread": [1.8, 1.5, 1.2]}, "other_reactions": [{"equation": "H₂ → H* + H*, with one H going to the face's N", "r²SCAN+rVV10": {"top_eV": 0.68, "reaction_energy_eV": 0.59}, "notes_on_the_results": {"doubts": ["At 250 °C its product mostly falls back."]}}]}}, "co_reactant_on_what_the_precursor_leaves_at_250_C": {"Si₃N₄": {"the_fragment": "It's the product of N–H* + RuCp₂ → N–Ru(C₅H₅)* + CpH. The fragment is taken as given. By r²SCAN+rVV10 at 250 °C and 10 Pa it forms at 10^-17.1 s⁻¹ for each site. An atom that is called the face's may be the fragment's.", "cell": "1.16 nm², 115 atoms before the gas, 1×1 k-points and 510 eV", "doubts": ["Some of these results are doubtful; see the notes after them."], "whole_molecule": {"held_by": "no bond or hydrogen bond, going by distances", "shortest_distances_Å": {"its H to the face's Ru": 2.99}, "bader_charge_of_the_bound_molecule_e": -0.02, "binding_energy_eV": {"r²SCAN+rVV10": -0.1, "rev-vdW-DF2": -0.08, "optB88-vdW": -0.11, "HSE06-D3(BJ)": -0.11, "ωB97M-V": -0.11, "spread": "0.03 eV (30%)"}, "vibrations": "calculated", "desorption": {"log10_rate_constant_per_second": {"r²SCAN+rVV10": ["at once", "at once", "at once"], "rev-vdW-DF2": ["at once", "at once", "at once"], "optB88-vdW": ["at once", "at once", "at once"], "HSE06-D3(BJ)": ["at once", "at once", "at once"], "ωB97M-V": ["at once", "at once", "at once"]}}}, "fastest_reaction_by_r²SCAN+rVV10_at_250_C": {"equation": "Ru(C₅H₅)* + H₂ → RuH(C₅H₅)* + H*, with that H on an atom that held the fragment", "doubts": ["Some of these results are doubtful; see the notes after them."], "sort": "scission of its H–H bond across the fragment's bond to the face", "lengths_at_its_top_Å": {"H–H, parting": 0.76, "H–N, forming": 2.71, "Ru–H, forming": 2.19}, "bader_charge_of_the_gas's_atoms_at_its_end_e": 0.04, "barrier_eV": {"r²SCAN+rVV10": 0.69, "rev-vdW-DF2": 0.83, "optB88-vdW": 0.85, "HSE06-D3(BJ)": 0.68, "ωB97M-V": 0.65, "spread": "0.20 eV (29%)"}, "top_eV": {"r²SCAN+rVV10": 0.59, "rev-vdW-DF2": 0.75, "optB88-vdW": 0.75, "HSE06-D3(BJ)": 0.57, "ωB97M-V": 0.54, "spread": "0.21 eV (36%)"}, "reaction_energy_eV": {"r²SCAN+rVV10": -0.37, "rev-vdW-DF2": -0.18, "optB88-vdW": -0.14, "HSE06-D3(BJ)": -0.5, "ωB97M-V": -0.51, "spread": "0.37 eV (100%)"}, "vibrations": "calculated", "log10_prefactor_per_second_at_250_C": 12.1, "notes_on_the_results": {"doubts": ["By r²SCAN+rVV10 at 250 °C its product mostly falls back, so its rate rests on the assumed further step, and would be higher if that is quicker."]}}, "log10_rate_of_the_fastest_reaction_per_site_per_second": {"r²SCAN+rVV10": [-7.4, -7.8, -8.1], "rev-vdW-DF2": [-9.6, -9.6, -9.6], "optB88-vdW": [-10.1, -10.0, -9.9], "HSE06-D3(BJ)": [-5.8, -6.5, -7.0], "ωB97M-V": [-5.7, -6.5, -7.0], "spread": [4.4, 3.5, 2.9]}, "other_reactions": [{"equation": "Ru(C₅H₅)* + H₂ → RuH* + CpH", "doubts": ["Some of these results are doubtful; see the notes after them."], "r²SCAN+rVV10": {"top_eV": 0.63, "reaction_energy_with_the_by_product_in_the_gas_eV": 2.93, "the_same_with_the_product_settled_to_a_lower_form_which_the_rates_do_not_use_eV": 2.64}, "notes_on_the_results": {"doubts": ["Its top is a constrained structure, and no saddle.", "Bonds changed as its surface was relaxed, so that may differ from its description.", "Its rate has the by-product leave before the product takes its settled form. If the two go together, the reaction may last more readily than its rate says, by up to 2.8 decades in r²SCAN+rVV10 at 250 °C."]}}], "notes_on_the_results": {"doubts": ["D3's coefficients for Ru switch near these structures, by a step of about 0.13 eV for each such atom, so HSE06-D3(BJ)'s values are less sure."]}}}, "comparison": {"about": "These are calculated steps on ideal slabs, and no forecast of whether or where a film grows, even where the methods agree. A rule that we built on such steps called 22 of 50 published cases of selective deposition rightly (44%), where always saying “no selectivity” gets 25. What follows comes from the same states as the rates above. The precursor's uptake is how often an empty site gains it for at least a second. Where the bound molecule stays that long, every collision is assumed to count, less any that a calculated saddle before that state turns back. Otherwise it's the collisions times the chance of its likeliest reaction that leaves its central atom there. It has a range where a product can fall back or carry that atom off, or where the whole molecule, if it ignored its neighbours, would fill most sites but leaves within a second, as the further step that uses that state up takes a second or no time. Where r²SCAN+rVV10 has a by-product leave within that second, its calculated exit is the further step, and gives no range.", "log10_of_the_precursor's_uptake_on_TiN(100)_over_that_on_Si₃N₄": {"r²SCAN+rVV10": ["13.5 to 19.5", "11.1 to 16.0", "9.5 to 13.6"], "rev-vdW-DF2": ["12.0 to 16.9", "9.9 to 13.9", "8.4 to 11.8"], "optB88-vdW": ["10.8 to 15.2", "9.0 to 12.5", "7.7 to 10.7"], "spread": [4.3, 3.5, 2.9]}, "at_250_C": "By r²SCAN+rVV10, on TiN(100) the precursor is taken up by reacting (RuCp₂ → C₁₀H₉Ru* + H*, by C–H scission, on the face's metal atoms), at about 10^-6 s⁻¹, or at about 10^-1 s⁻¹ if the product of another path (RuCp₂ → C₁₀H₉Ru* + H*, by C–H scission, with the H going to the face's N), which can fall back, is used up at once. On TiN(100) that holds only if the H that it loses doesn't return. On Si₃N₄ the precursor is taken up by reacting (N–H* + RuCp₂ → N–Ru(C₅H₅)* + CpH), at under 10^-10 s⁻¹. Its calculated uptake is at least tenfold faster on TiN(100) by all 3 methods."}, "run_times": {"about": "Measured hours of all the calculations that this pair draws on, most of which other records share. A card is a GPU.", "programs": ["dft", "dft", "PET-MAD-S 1.6.0", "simple-dftd3 1.7"], "r²SCAN+rVV10": {"core_hours": 499.13, "card_hours": 0.4}, "rev-vdW-DF2": {"core_hours": 55.7}, "optB88-vdW": {"core_hours": 53.24}, "HSE06-D3(BJ)": {"core_hours": 12.87, "card_hours": 0.06}, "ωB97M-V": {"core_hours": 66.08, "card_hours": 0.1}, "searches, and other runs": {"core_hours": 254.32, "card_hours": 0.15}}}